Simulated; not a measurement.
{"formula": "K2Co3F8", "space_group": "C2/m", "property": "effective masses", "method": {"name": "r²SCAN+U without spin–orbit coupling or phonons, as the bare bands' conductivity masses, averaged over each edge's carriers at 300 K", "program": "The DFT code and BoltzTraP2 26.3.1"}, "notes": ["A carrier's mass is the harmonic mean over directions.", "The distance to the next band is the least at one k-point, among the states within 0.1 eV of the edge.", "A density-of-states mass is that of one band with both spins which would hold as many carriers.", "The moments are held in their order, which a real crystal may have lost at 300 K. Another order, even of nearly the same energy, can halve or double a heavy mass.", "Values are capped at 50 mₑ. A heavier mass is only rough, and the interpolation's noise can make it far too light.", "These masses can depend strongly on the U, and with the same U two codes differed by a quarter in one of our tests. Real carriers in such a crystal may hop as small polarons, which are left out.", "Coordinates of k are in the reciprocal axes of the conventional cell.", "The remaining notes are on the crystal's structure and ground state.", "In our tests on five chlorides and bromides, the gap in r²SCAN with a U was up to 1.5 eV too narrow. We have tested no fluoride, whose gap may be several eV too narrow.", "r²SCAN+U can choose the wrong magnetic order, or give one to a crystal that really has none."], "caution": "Some of these results are doubtful; see the notes after them.", "structure": {"cell": {"a": 12.31, "b": 6.361, "c": 5.391, "beta": 108.96}, "sites": [["K", "4i", 0.2759, 0, 0.8299], ["Co", "2a", 0, 0, 0], ["Co", "4h", 0, 0.2561, 0.5], ["F", "4i", 0.0906, 0, 0.4065], ["F", "4i", 0.3988, 0, 0.5288], ["F", "8j", 0.0924, 0.2197, 0.8849]], "relaxed_in": "r²SCAN+U (U = 2.3 eV on Co)", "starting_structure": "a calculated one from the Alexandria database"}, "values": {"electron_mass_mₑ": "over 50", "electron_masses_by_direction_mₑ": {"along b": "over 50", "at 2° from c": "over 50", "at 2° from the normal to the bc plane": "over 50"}, "electron_density_of_states_mass_mₑ": 34, "effective_density_of_conduction_states_at_300_K_per_cm3": 5.1e+21, "conduction_bottom_at": "zone-boundary point k = (0.5, 0.5, 0)", "distance_to_the_next_conduction_band_of_its_spin_eV": 0.0, "distance_to_the_conduction_bottom_of_the_other_spin_eV": 0.28, "hole_mass_mₑ": 23, "hole_masses_by_direction_mₑ": {"along b": 13, "at 3° from c": 19, "at 3° from the normal to the bc plane": "over 50"}, "hole_density_of_states_mass_mₑ": 9.5, "effective_density_of_valence_states_at_300_K_per_cm3": 7.3e+20, "valence_top_at": "zone-boundary point k = (0, 0, 0.5)", "distance_to_the_next_valence_band_of_its_spin_eV": 0.01, "distance_to_the_valence_top_of_the_other_spin_eV": 0.68}, "ground_state": {"method": "r²SCAN+U", "program": "dft", "energy_above_hull_meV_per_atom": 54, "magnetic_order": "ferromagnetic", "kind_of_order_is_decided_in_this_method": false}, "notes_on_the_results": {"notes": ["The conduction band comes within 0.02 eV of its bottom at the zone-boundary point k = (0, 0, 0.5) too.", "Electrons, whose edge lies at the zone-boundary point k = (0.5, 0.5, 0): 170 mₑ along b, 380 at 2° from c and 7600 at 2° from the normal to the bc plane, with a harmonic mean of 340. Their band comes within 0.02 eV of that edge at the zone-boundary point k = (0, 0, 0.5), where the gap counts as direct. Their density-of-states mass, that of one band with both spins which would hold as many carriers as all their valleys do, is 34.4 mₑ. At the edge's own wavevector, the next band of its spin lies 0.06 eV higher. Among the states within 0.1 eV of the edge, that vertical distance falls to zero. The other spin's edge lies about 0.28 eV higher.", "Holes, whose edge lies at the zone-boundary point k = (0, 0, 0.5): 13.3 mₑ along b, 19.4 at 3° from c and 170 at 3° from the normal to the bc plane, with a harmonic mean of 22.6. Their density-of-states mass, that of one band with both spins which would hold as many carriers as all their valleys do, is 9.49 mₑ. At the edge's own wavevector, the next band of its spin lies 0.21 eV lower. Among the states within 0.1 eV of the edge, that vertical distance falls to about 0.01 eV. The other spin's edge lies about 0.68 eV lower.", "The remaining notes are on the crystal's structure and ground state.", "The magnetic order is undecided, since the lowest states are too close to rank with confidence."], "on_the_method": {"known_error": "We have no test on magnets or on bands as narrow as its electrons' and holes', whose masses depend strongly on the functional and the U, and whose real carriers often hop as small polarons."}}, "run_times": {"this_property": ["r²SCAN+U single point with band energies, 5 runs (13 atoms, 192 k-points, spin-polarised): from 11 s (bands at 1 k-point) to 45 s (bands at 320 k-points) on 16 vCPUs (AMD EPYC), summing to 2.5 min.", "BoltzTraP2, band interpolation and Boltzmann transport (13 atoms, 10 bands, 183 irreducible k-points): 6 s on 4 vCPUs (Intel Xeon).", "Together these used 40 vCPU-minutes."]}}